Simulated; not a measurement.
{"formula": "Ba6Sb2PSe", "space_group": "P2_1/c", "property": "electric field gradients and quadrupole couplings", "method": {"name": "r²SCAN+rVV10", "program": "dft", "known_error": "In our tests on 74 crystals, none a known magnet or with a U, 83 quadrupole couplings lay typically 10% from the measured ones, but small ones can be far off, and in four salts with nearly degenerate d orbitals Fe's Mössbauer splittings were mostly 1.6 to 3 times too large."}, "notes": ["The gradients are for atoms at rest. Vzz is the tensor's principal value of largest size. A coupling is the size of eQVzz/h, for the isotope's tabulated quadrupole moment Q (Stone, IAEA, INDC(NDS)-0833, 2021). A site's number counts its element's sites in the structure's order.", "Spin–orbit coupling is left out, which can move the gradients at and beside Sb. In our tests it moved some heavy elements' by next to nothing, and Bi's in Bi₂Se₃ by over half.", "At Ba1, Ba2, Ba3, P and Se, a coarser mesh of k-points may change the gradient by up to a quarter, or by 0.04 × 10²¹ V/m² where it is small.", "The gradients are those of the magnetic state, whose order, uneven filling of the orbitals or slight distortion can give a site a gradient or an asymmetry that the structure's symmetry forbids. Where it makes a site's atoms differ, the largest is given. An NQR line leaves out the hyperfine field of that order, which would split it."], "caution": "Some of these results are doubtful; see the notes after them.", "values": {"sites": {"Ba1": {"Vzz_1e21_V_per_m2": 12.3, "asymmetry": 0.33, "isotope": "137Ba", "quadrupole_coupling_size_MHz": 70.0, "highest_NQR_line_MHz": 35.6}, "Ba2": {"Vzz_1e21_V_per_m2": -14.7, "asymmetry": 0.18, "isotope": "137Ba", "quadrupole_coupling_size_MHz": 84.0, "highest_NQR_line_MHz": 42.3}, "Ba3": {"Vzz_1e21_V_per_m2": -11.3, "asymmetry": 0.06, "isotope": "137Ba", "quadrupole_coupling_size_MHz": 64.6, "highest_NQR_line_MHz": 32.3}, "Sb": {"Vzz_1e21_V_per_m2": -5.76, "asymmetry": 0.82, "Vzz_axis": "at 14° to its shortest bond (to Ba)", "isotope": "121Sb", "quadrupole_coupling_size_MHz": 75.6, "highest_NQR_line_MHz": 20.6}, "P": {"Vzz_1e21_V_per_m2": 1.51, "asymmetry": 0.84}, "Se": {"Vzz_1e21_V_per_m2": -3.45, "asymmetry": 0.91}}}, "structure": {"cell": {"a": 7.95, "b": 9.089, "c": 14.112, "beta": 123.97}, "sites": [["Ba", "4e", 0.111, 0.0512, 0.246], ["Ba", "4e", 0.2369, 0.6951, 0.0652], ["Ba", "4e", 0.3863, 0.183, 0.0665], ["Sb", "4e", 0.2938, 0.0981, 0.7483], ["P", "2a", 0, 0, 0], ["Se", "2d", 0.5, 0, 0.5]], "relaxed_in": "r²SCAN+rVV10", "starting_structure": "a calculated one from the Alexandria database"}, "ground_state": {"method": "r²SCAN+rVV10", "program": "dft", "energy_above_hull_meV_per_atom": 75, "magnetic_order": "ferromagnetic", "kind_of_order_is_decided_in_this_method": false}, "notes_on_the_results": {"notes": ["By Löwdin's projections, Sb's p orbital along the axis of Vzz holds 1.34 electrons, and the two across it 1.33 each on average. These counts move charge from anions to cations, so they compare only between sites with like neighbours, and to about 0.03 electron. In our tests an imbalance of under 0.2 electron followed the gradient poorly.", "Where the asymmetry is near 1, Vzz's sign and axis say little.", "The remaining notes are on the crystal's structure and ground state.", "DFT often gives a metal weak moments that the real one lacks, so this one's may not be real."]}, "run_times": {"this_property": ["r²SCAN+rVV10 single point with electric field gradients, 2 runs (20 atoms, spin-polarised): 2.1 min (240 k-points) and 2.5 min (120 k-points) on 16 vCPUs.", "r²SCAN+rVV10 single point (20 atoms, 120 k-points, spin-polarised): 2.1 min on 16 vCPUs (AMD EPYC).", "Together these used 1.8 vCPU-hours."]}}